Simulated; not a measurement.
{"material": "A free film of monoclinic (P2₁/c) HfO2 with (010) faces, 8 layers of cations thick, at its crystal's own lattice, bare", "series": ["A free film of HfO2 with faces that come from the fluorite cube's {100}, 8 layers of cations thick, at its crystal's own lattice, bare. What changes is the phase and its face.", "A free film of monoclinic (P2₁/c) HfO2 with (010) faces, at its crystal's own lattice, bare. What changes is the thickness.", "A free film of a compound in the phase monoclinic (P2₁/c) with (010) faces, 8 layers of cations thick, at its crystal's own lattice, bare. What changes is the compound."], "method": "Plane-wave PAW DFT in VASP 6.6.1, with static nuclei and a 600 eV cutoff, on a neutral periodic film of Hf16O32 with 14 Å of vacuum and a dipole correction. It was cut from the crystal's r²SCAN+rVV10 structure (indexed on a cell of 5.087, 5.183 and 5.249 Å at 90.0°, 99.3° and 90.0°), with a face of 5.087 × 5.249 Å at 80.7°. Energies are on a 2×2 k-mesh that is shifted off Γ. Levels are on a 2×2 one with Γ, which can miss a band's edge, and so are HSE06's energies, as differences from r²SCAN+rVV10's. One-shot HSE06 is HSE06's energy and levels on r²SCAN+rVV10's orbitals, without self-consistency. There is no vibrational energy, substrate or electrode. The learned potential PET-MAD, with an electrostatic term of ours, relaxed 163 arrangements of a face on 1 cut between the layers of cations, with the inside held, and then 10 whole films. It also relaxed 20 starts made from the forms that like films take at another thickness or strain, in a smaller cell or in a like compound. With steps from PET-MAD, r²SCAN+rVV10 relaxed 1 structure. No larger cell was searched, and no other phase unless this film or a like one fell into it. Every atom was free, with no symmetry. The other functionals' values are single points on that structure and on its crystal's. By our own marks, a film keeps its phase if at most a twentieth of its middle layers' bonds break, as few are new, and as vectors they lie within 0.42 Å of the crystal's on average. A bond that moves by over 1.2 Å counts as broken.", "known_errors": ["r²SCAN+rVV10's bare surface energies, as means over Wulff shapes, against 17 measured on oxides, nearly all by calorimetry on powders: 28% off on average (our mark is 25%), and 7 are too large in size; the changes between them are 79% off (mark 50%), and 37 of 49 go the right way. This missed our marks. The measurements disagree too: monoclinic ZrO2 has 3.45 J/m² by its heat of solution (Radha et al., 2009), and 1.93 by that of adsorbing water (Drazin and Castro, 2015).", "r²SCAN+rVV10's shifts of the outer atoms, against 18 from diffraction on TiO2, Al2O3, MgO and ZnO: 64% off on average (our mark is 40%), and 12 are too large in size; 16 of 18 have the right sign. This missed our marks.", "The crystals' ionisation energies in HSE06, one-shot or self-consistent, against 9 from photoemission on oxides and GaN: 7% off on average (our mark is 10%), and 3 are too large in size; the changes between them are 71% off (mark 50%), and 24 of 27 go the right way. This missed our marks.", "A search with twice the effort, from another seed, found a lower form, by over 0.02 J/m², in 0 of 40 bare films that keep their phase. The largest gain was 0.00 J/m², or 0% of their mean surface energy.", "The records give the forms so found, but a film with no such start may have missed as much.", "In PBEsol, Quantum ESPRESSO's energies for each area differ from VASP's by 1.1% on average, in 82 of our bare films.", "On average over the 348 of our bare HfO2 films that had both, one-shot HSE06 differs from self-consistent HSE06 by 0.3% in the energy for each area, +0.05 eV (+0.6%) in the ionisation energy and +0.13 eV (+2.5%) in the gap.", "Another code, our DFT code, with its own PAW files, puts the polar, antipolar and tetragonal crystals' r²SCAN+rVV10 energies over the monoclinic's within 2.1 meV per cation of VASP's, and within 3.5%."], "thickness_at_the_crystal's_density_nm": 2.07, "r²SCAN+rVV10_phase": "Of the 70 bonds that its middle has as cut, it has broken 2, and it has made 0 new. As vectors they lie 0.18 Å from the crystal's. The coordination there is 6.7. So it keeps its phase.", "energies": {"about": "The film's energy over that of its crystal, for the area of its two faces, so it's their mean.", "surface_energy_J_per_m2": {"r²SCAN+rVV10": 1.817, "r²SCAN": 1.585, "PBEsol": 1.497, "LDA": 1.75, "one-shot HSE06": 1.456, "HSE06": 1.454, "spread_as_percent_of_the_main_value": 20}, "the_compound's_usual_phase": "monoclinic (P2₁/c)", "the_film's_energy_over_that_phase's_crystal_meV_per_cation": {"r²SCAN+rVV10": 373.5, "r²SCAN": 325.8, "PBEsol": 307.8, "LDA": 359.8, "one-shot HSE06": 299.3, "HSE06": 299.0}}, "r²SCAN+rVV10_stress": {"about": "The film's stress beyond its crystal's, as the mean of its two faces. It's positive where a face would shrink, and x is along the cell's first axis.", "surface_stress_N_per_m": {"xx": 0.95, "yy": 5.06, "xy": 0.32}}, "levels_eV": {"the_top's_vacuum_over_the_bottom's": {"r²SCAN+rVV10": 0.0, "r²SCAN": 0.0, "PBEsol": 0.0, "LDA": 0.0, "HSE06": 0.0}, "about_the_edges": "Against the vacuum beside each face. The film's own edges are its last filled and first empty levels, wherever in the film they lie. The crystal's edges are those of the bulk, placed by the mean potential at the middle layers' cations, so they leave out surface states and confinement.", "the_film's_own_edges": {"r²SCAN+rVV10": {"top": {"ionisation_energy": 8.29, "electron_affinity": 3.98}, "bottom": {"ionisation_energy": 8.3, "electron_affinity": 3.98}, "gap": 4.32}, "one-shot HSE06": {"top": {"ionisation_energy": 9.04, "electron_affinity": 3.49}, "bottom": {"ionisation_energy": 9.04, "electron_affinity": 3.49}, "gap": 5.55}, "HSE06": {"top": {"ionisation_energy": 9.05, "electron_affinity": 3.6}, "bottom": {"ionisation_energy": 9.06, "electron_affinity": 3.6}, "gap": 5.45}}, "the_crystal's_edges": {"r²SCAN+rVV10": {"top": {"ionisation_energy": 8.26, "electron_affinity": 3.7}, "bottom": {"ionisation_energy": 8.26, "electron_affinity": 3.7}, "gap": 4.55}, "one-shot HSE06": {"top": {"ionisation_energy": 8.99, "electron_affinity": 3.24}, "bottom": {"ionisation_energy": 8.99, "electron_affinity": 3.24}, "gap": 5.75}, "HSE06": {"top": {"ionisation_energy": 9.01, "electron_affinity": 3.35}, "bottom": {"ionisation_energy": 9.01, "electron_affinity": 3.36}, "gap": 5.66}}}, "r²SCAN+rVV10_structure": {"about": "Coordinations are Hoppe's effective ones, with their weighted bond lengths. An anion's charge is Bader's, with its hydrogens'. A face's anions are those down to 1.2 Å under its outer layer of cations.", "space_group_within_0.05_A": "Pc", "its_cut_leaves_two_like_faces": true, "the_crystal": {"coordination": 6.8, "bond_A": 2.125, "bader_charge_e": 2.65, "anions": ["4 O on 3 cations at 2.08 Å, -1.30 e", "4 O on 4 cations at 2.19 Å, -1.35 e"]}, "layers_of_cations_from_the_top": {"coordination": [5.3, 6.5, 6.6, 6.7, 6.7, 6.6, 6.5, 5.3], "bond_A": [2.078, 2.128, 2.121, 2.123, 2.123, 2.121, 2.128, 2.078], "bader_charge_e": [2.61, 2.64, 2.65, 2.65, 2.65, 2.65, 2.64, 2.61]}, "spacings_between_them_A": [2.381, 2.634, 2.579, 2.602, 2.579, 2.634, 2.381], "their_changes_from_the_crystal's_percent": [-8.1, 1.6, -0.5, 0.4, -0.5, 1.6, -8.1], "each_face's_anions_and_any_foreign_ones_inside": {"top": ["2 O on 2 cations at 1.98 Å, -1.24 e", "2 O on 4 cations at 2.22 Å, -1.37 e"], "bottom": ["2 O on 2 cations at 1.98 Å, -1.24 e", "2 O on 4 cations at 2.22 Å, -1.37 e"]}, "cell_A": [[5.087, 0.0, 0.0], [0.849, 5.18, 0.0], [0.0, 0.0, 33.9]], "fractional_positions": {"O": "0.4978 0.5026 0.7936; 0.9998 0.9982 0.7933; 0.9990 0.5036 0.7395; 0.4985 0.9985 0.7383; 0.5090 0.4944 0.7172; 0.9930 0.0197 0.7157; 0.1018 0.6166 0.6655; 0.5386 0.0291 0.6585; 0.6128 0.5458 0.6443; 0.0641 0.1511 0.6414; 0.9290 0.8488 0.5903; 0.4479 0.0319 0.5769; 0.4373 0.5309 0.5757; 0.9264 0.3491 0.5629; 0.0684 0.6675 0.5132; 0.5507 0.9911 0.5023; 0.5507 0.4911 0.4977; 0.0684 0.1675 0.4868; 0.9262 0.8490 0.4371; 0.4371 0.0309 0.4244; 0.4476 0.5318 0.4231; 0.9287 0.3488 0.4097; 0.0638 0.6510 0.3586; 0.6125 0.0456 0.3557; 0.5382 0.5290 0.3416; 0.1014 0.1166 0.3345; 0.9924 0.5197 0.2843; 0.5084 0.9943 0.2828; 0.4979 0.4984 0.2617; 0.9983 0.0035 0.2605; 0.9987 0.4978 0.2067; 0.4966 0.0021 0.2064", "Hf": "0.7483 0.2494 0.7625; 0.2509 0.7513 0.7623; 0.7485 0.7408 0.6926; 0.2424 0.2607 0.6917; 0.2819 0.8012 0.6205; 0.7241 0.2294 0.6084; 0.7236 0.7197 0.5450; 0.2768 0.3018 0.5318; 0.2767 0.8018 0.4682; 0.7235 0.2197 0.4550; 0.7239 0.7293 0.3916; 0.2817 0.3011 0.3795; 0.2419 0.7606 0.3083; 0.7481 0.2407 0.3074; 0.2501 0.2511 0.2377; 0.7476 0.7492 0.2375"}}, "run_times": ["a crystal's r²SCAN+rVV10 relaxation in VASP, with steps from PET-MAD, 3 runs (12 to 24 atoms): 415 to 482 s each on 16 vCPUs (AMD EPYC).", "a search of the faces with the learned potential PET-MAD, 2 runs (48 atoms): 177 to 178 s each on 16 vCPUs (AMD EPYC, Intel Xeon).", "a film's r²SCAN+rVV10 relaxation in VASP, with steps from PET-MAD (48 atoms): 606 s on 16 vCPUs (AMD EPYC).", "relaxations with the learned potential PET-MAD, 2 runs (48 atoms): 35 to 37 s each on 8 vCPUs (AMD EPYC).", "a film's single points in VASP, in r²SCAN+rVV10, r²SCAN, PBEsol and the LDA, with Bader's charges by critic2 (48 atoms): 1,487 s on 16 vCPUs (Intel Xeon).", "a film's one-shot HSE06 single point in VASP, after one in r²SCAN+rVV10 (48 atoms): 559 s on 16 vCPUs (AMD EPYC).", "a film's HSE06 single point in VASP, after one in r²SCAN+rVV10 (48 atoms): 2,768 s on 32 vCPUs (AMD EPYC).", "a crystal's single points in VASP, in r²SCAN+rVV10, r²SCAN, PBEsol and the LDA, with Bader's charges by critic2 (12 atoms): 205 s on 8 vCPUs (AMD EPYC).", "a crystal's one-shot HSE06 single point in VASP, after one in r²SCAN+rVV10, 2 runs (12 atoms): 109 to 135 s each on 8 vCPUs (AMD EPYC).", "a crystal's HSE06 single point in VASP, after one in r²SCAN+rVV10 (12 atoms): 406 s on 16 vCPUs (Intel Xeon).", "a crystal's single points in VASP, in r²SCAN+rVV10, r²SCAN, PBEsol and the LDA, with Bader's charges by critic2 (12 atoms): 176 s on 16 vCPUs (AMD EPYC).", "a crystal's HSE06 single point in VASP, after one in r²SCAN+rVV10 (12 atoms): 583 s on 32 vCPUs (AMD EPYC).", "a crystal's r²SCAN+rVV10 relaxation in VASP, with steps from PET-MAD, 6 runs (12 atoms): 264 to 519 s each on 8 vCPUs (AMD EPYC)."]}